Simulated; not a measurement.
{"formula": "V2Ru5Ir", "space_group": "Amm2", "property": "relaxed structure and formation energy", "method": {"name": "r²SCAN", "program": "dft", "known_error": "On magnetic metals in our tests, it missed measured formation enthalpies by 0.08 eV per atom and volumes by 2% on average. Its competing phases and elements may have used any of our builds. Put on one zero, their energies agreed within 0.13 meV per atom in nine of ten, but about one magnetic run in fifty ended in another state."}, "notes": ["A learned potential took the relaxation's first steps, and DFT finished it. No distortion of lower symmetry was looked for, except any that an order of spins or orbitals brings, so the crystal may be unstable against one.", "The values with spin–orbit coupling rest on a further run, with no atom moved and the spins started along c. All the others leave it out.", "The hull is built from a list of measured and predicted phases of these elements, in the same method. Most of those were relaxed by a learned potential and then loosely by DFT, which in a few left the potential's cell as it was.", "In our tests the cohesive energies of 22 transition metals missed by 0.4 eV per atom on average, and a compound carries its elements' errors in proportion.", "The states at the Fermi level are averaged over about 0.1 eV.", "A label such as V1 counts that element's sites, in the structure's order.", "The formation energy is relative to bcc V, hcp Ru and fcc Ir.", "r²SCAN can give a metal moments that are too large, or that the real one lacks, and can choose the wrong order."], "caution": "Some of these results are doubtful; see the notes after them.", "structure": {"cell": {"a": 4.25, "b": 5.414, "c": 9.392}, "sites": [["V", "2a", 0, 0, 0], ["V", "2b", 0.5, 0, 0.3324], ["Ru", "2a", 0, 0, 0.4963], ["Ru", "4d", 0, 0.2439, 0.2485], ["Ru", "4e", 0.5, 0.2449, 0.0832], ["Ir", "2b", 0.5, 0, 0.8349]], "relaxed_in": "r²SCAN", "before_relaxation": {"source": "a calculated one from the Open Quantum Materials Database", "space_group": "Amm2", "cell": {"a": 4.27, "b": 5.427, "c": 9.415}, "sites": [["V", "2a", 0, 0, 0], ["V", "2b", 0.5, 0, 0.332], ["Ru", "2a", 0, 0, 0.4957], ["Ru", "4d", 0, 0.243, 0.2482], ["Ru", "4e", 0.5, 0.2445, 0.0824], ["Ir", "2b", 0.5, 0, 0.8341]]}}, "values": {"formation_energy_eV_per_atom": -0.209, "energy_above_hull_meV_per_atom": 45, "cohesive_energy_eV_per_atom": 6.2, "band_gap_eV": 0.0, "states_at_fermi_level_per_eV_per_atom": 1.04, "unenhanced_sommerfeld_coefficient_mJ_per_K2_per_mol_of_atoms": 2.44, "density_g_per_cm3": 12.28, "volume_Å3_per_atom": 13.51, "magnetic_order": "ferromagnetic", "kind_of_order_is_decided_in_this_method": true, "net_moment_μB_per_formula_unit": 0.6, "formation_energy_with_spin_orbit_eV_per_atom": -0.212, "band_gap_with_spin_orbit_eV": 0.0, "states_at_fermi_level_with_spin_orbit_per_eV_per_atom": 1.07, "dimensions_of_bonding": 3, "is_polar": true, "nearest_neighbours_Å": {"V–Ru": 2.62, "V–Ir": 2.63}, "neighbours": {"V1": "10 Ru at 2.62 to 2.74 Å and 2 Ir at 2.63 Å [anticuboctahedron]", "V2": "10 Ru (6 at 2.62, 2 at 2.69 and 2 at 2.73 Å) and 2 Ir at 2.71 Å [anticuboctahedron]", "Ru1": "4 V (2 at 2.62 and 2 at 2.71 Å) and 8 Ru (4 at 2.66, 2 at 2.68 and 2 at 2.74 Å) [anticuboctahedron]", "Ru2": "4 V (2 at 2.62, 1 at 2.68 and 1 at 2.74 Å), 6 Ru at 2.63 to 2.77 Å and 2 Ir at 2.66 Å [anticuboctahedron]", "Ru3": "4 V (2 at 2.62, 1 at 2.69 and 1 at 2.73 Å), 6 Ru at 2.63 to 2.76 Å and 2 Ir at 2.68 and 2.74 Å [anticuboctahedron]", "Ir": "4 V (2 at 2.63 and 2 at 2.71 Å) and 8 Ru (4 at 2.66, 2 at 2.68 and 2 at 2.74 Å) [anticuboctahedron]"}, "shortest_distances_of_other_pairs_Å": {"V–V": 3.78}, "lowest_mixture_of_other_formulas": [{"formula": "V3Ru5", "space_group": "Pbam", "share_of_atoms": 0.5, "formation_energy_eV_per_atom": -0.29, "structure_is_by_analogy": true}, {"formula": "VRuIr2", "space_group": "Amm2", "share_of_atoms": 0.25, "formation_energy_eV_per_atom": -0.437, "structure_is_from": "OQMD"}, {"formula": "Ru", "share_of_atoms": 0.25}], "energy_above_that_mixture_meV_per_atom": 45}, "notes_on_the_results": {"notes": ["Another structure of this formula, one from Alexandria in space group Cm, lies 28 meV per atom below the crystal. That structure has a formation energy of −0.238 eV per atom and 13.5 Å³ per atom, and is listed with 8 atoms in its primitive cell. On its own mesh of k-points, that structure's gap is zero in r²SCAN."]}, "run_times": {"relaxation_and_ground_state": ["The learned potential PET-OMat, first guess at the structure, which DFT may not use (8 atoms): 10 s on 4 vCPUs (AMD EPYC).", "r²SCAN single point, 7 runs (8 atoms): from 24 s (96 k-points, spin-polarised) to 55 s (480 k-points, spin-polarised, light settings) on 4 vCPUs (Intel Xeon), summing to 4.6 min.", "r²SCAN single point, 2 runs (spin-polarised): 28 s (8 atoms, 864 k-points) and 90 s (16 atoms, 240 k-points, light settings) on 16 vCPUs (Intel Xeon).", "r²SCAN relaxation, 4 runs (8 atoms): from 11 s (360 k-points, spin-polarised, 5 steps) to 56 s (864 k-points, spin-polarised, 3 steps) on 16 vCPUs, summing to 1.9 min.", "r²SCAN single point (8 atoms, 420 k-points, spin-polarised, light settings): 4.1 min on 4 vCPUs (Intel Xeon).", "r²SCAN single point, 7 runs (spin-polarised, light settings): from 64 s (16 atoms, 210 k-points) to 36 min (32 atoms, 128 k-points) on 16 vCPUs, summing to 51 min.", "r²SCAN single point with band energies (8 atoms, 864 k-points, bands at 317 k-points, spin-polarised): 41 s on 16 vCPUs (Intel Xeon).", "r²SCAN single point with density of states (8 atoms, 189 k-points, 1,512-point k-mesh for the density of states, spin-polarised): 42 s on 16 vCPUs (Intel Xeon).", "r²SCAN+SOC single point with density of states (8 atoms, 189 k-points, 1,512-point k-mesh for the density of states): 61 s on 16 vCPUs (Intel Xeon).", "Together these used 16 vCPU-hours."]}}